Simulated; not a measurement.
{"material": "amorphous Si₈₅C₁₅ at 2.364 g/cm³", "family": "covalent amorphous films", "design": {"base": "Si", "second": "C", "second_percent": 15, "third": null, "third_percent": 0, "fourth": null, "fourth_percent": 0, "packing": 99}, "nominal_atomic_percent": {"C": 15.0, "Si": 85.0}, "method": "One cell of this glass, which learned potentials quenched from the melt and DFT then relaxed. One cell's values scatter about the glass's. Springs hindered gas molecules from forming while it was hot, and where there is Si they also hinder any O from bonding to C or H. The density is an input. So fast a quench leaves far more dangling bonds than a real film has, and the composition may really crystallise or unmix. VASP then calculated the cells in r²SCAN+rVV10 at one k-point, without spin. A learned potential proposes how the ions follow a strain or a field, and directions in which it slides are pinned. That can leave one cell's modulus a fifth too high. The moduli are Voigt's averages, an upper bound. Neighbours are counted within 0.4 Å of the sum of their covalent radii but not across four-membered rings, and their means are over the atoms other than hydrogen. The mean bond length averages each kind of bond's median, and leaves out bonds to hydrogen. The formation energy is from the elements' crystals and molecules, with no correction. The electrons' responses are plain r²SCAN's. The spectrum is of independent electrons on a finer mesh, with the empty bands raised by HSE06's shift. The index is at 633 nm, from ε∞ in a finite field, with that spectrum's dispersion.", "check_against_measurements": {"summary": "Against measurements on deposited films, at their measured densities, this method's mean error, and its root-mean-square error in a change, were: Young's modulus 15% high and 31% (9 cases, and 4 with no value); index 31% high and 76% (10 cases, and 7 with no value); dielectric constant κ 4% low and 23% (13 cases, and 1 with no value). Over amorphous materials of all sorts, they were 1% high and 2% for 50 bond lengths, and 1% high and 13% for 53 coordination numbers. The index did no better than predicting no change. No formation energy or thermal conductivity was compared.", "properties": {"Young's modulus": {"bar": "missed, with an error in a change of 31%, against a bar of 22% and 143% for predicting no change", "least_change_taken_as_resolved": "37%"}, "dielectric constant κ": {"bar": "missed, with an error in a change of 23%, against a bar of 15% and 40% for predicting no change", "least_change_taken_as_resolved": "27%"}, "mean bond length": {"bar": "missed, with an error in a change of 2.7% among films, against a bar of 2% and 22% for predicting no change", "least_change_taken_as_resolved": "4%"}, "mean coordination number": {"bar": "missed, with an error in a change of 13% (15% among films), against a bar of 10% and 69% for predicting no change", "least_change_taken_as_resolved": "17%"}}, "failed": {"refractive index": "an error in a change of 76%, against a bar of 3.5% and 18% for predicting no change"}}, "atoms_in_the_cell": {"C": 15, "Si": 85}, "density_g_per_cm3": 2.364, "youngs_modulus_gpa": 129.629, "mean_coordination": 3.98, "mean_bond_length_angstrom": 2.24, "formation_energy_ev_per_atom": 0.253, "pressure_gpa": -3.283, "static_dielectric_constant": 16.202, "refractive_index": 3.974, "bulk_modulus_gpa": 77.475, "shear_modulus_gpa": 53.077, "electronic_dielectric_constant": 14.16, "hse06_gap_between_levels_at_gamma_ev": 0.75, "failures": [], "structure_from_the_learned_potential": {"cubic_cell_side_angstrom": 12.172, "positions_angstrom": {"C": [[1.975, 6.771, 4.519], [11.463, 3.921, 8.278], [2.262, 2.193, 11.321], [2.82, 5.122, 0.15], [11.529, 6.458, 6.511], [9.15, 5.962, 8.836], [12.091, 6.652, 9.516], [2.238, 4.555, 9.235], [10.246, 1.723, 10.186], [3.046, 7.422, 10.441], [1.299, 1.695, 7.95], [2.202, 7.223, 7.501], [12.167, 4.155, 11.306], [1.707, 4.258, 6.239], [0.416, 11.753, 9.985]], "Si": [[4.025, 3.974, 8.561], [9.43, 8.913, 1.169], [11.266, 8.401, 9.339], [2.519, 6.985, 0.032], [6.181, 7.029, 4.383], [3.864, 6.493, 4.812], [8.71, 7.771, 9.18], [9.455, 11.04, 2.165], [10.201, 10.06, 5.85], [8.285, 1.634, 9.805], [11.487, 5.924, 11.196], [8.517, 10.429, 4.186], [3.914, 0.337, 8.821], [4.203, 2.405, 11.477], [6.357, 5.546, 1.223], [1.854, 6.486, 9.197], [8.529, 11.481, 9.443], [1.152, 5.579, 3.311], [11.737, 10.997, 2.857], [7.496, 2.02, 0.062], [1.832, 10.227, 5.166], [4.299, 1.379, 3.292], [1.831, 4.018, 11.034], [9.034, 1.078, 1.579], [3.399, 8.412, 1.765], [5.279, 2.13, 9.447], [1.794, 0.948, 9.731], [3.433, 11.967, 4.982], [1.233, 11.654, 1.235], [3.501, 3.45, 6.337], [8.029, 6.588, 5.828], [8.447, 10.812, 7.19], [7.764, 5.228, 7.748], [5.068, 5.073, 3.249], [0.961, 3.622, 4.588], [11.026, 5.738, 8.213], [0.964, 10.035, 9.317], [4.644, 4.866, 11.821], [1.798, 8.412, 3.609], [5.452, 5.776, 8.319], [10.312, 5.876, 5.169], [5.336, 10.731, 5.487], [8.197, 2.879, 7.554], [5.375, 1.237, 0.996], [8.151, 4.328, 0.297], [5.381, 11.132, 0.39], [1.119, 3.602, 7.944], [5.667, 9.244, 1.782], [10.6, 1.23, 11.982], [7.414, 2.247, 5.314], [7.264, 7.781, 0.888], [10.967, 9.232, 11.577], [1.291, 6.169, 6.186], [11.87, 0.914, 7.172], [7.323, 12.016, 5.501], [7.62, 8.576, 7.219], [11.986, 11.459, 5.252], [6.92, 8.083, 10.781], [5.236, 3.101, 4.645], [6.445, 9.315, 3.942], [3.088, 10.332, 0.407], [0.242, 7.632, 0.361], [2.402, 2.627, 2.847], [9.347, 5.133, 10.554], [10.925, 3.457, 10.031], [11.89, 11.412, 11.704], [10.788, 3.513, 4.895], [9.144, 2.677, 3.46], [4.892, 6.75, 10.342], [11.721, 8.476, 2.456], [9.945, 4.359, 1.893], [1.445, 1.803, 0.878], [2.896, 1.22, 6.898], [10.908, 0.184, 9.247], [4.714, 10.338, 9.175], [1.469, 9.012, 7.189], [11.669, 3.158, 0.663], [11.067, 6.253, 2.997], [2.876, 4.747, 1.982], [6.598, 10.414, 10.581], [5.301, 9.166, 7.229], [4.061, 7.165, 7.014], [10.501, 2.832, 7.065], [2.929, 9.332, 10.394], [11.408, 8.332, 6.882]]}}, "structure_relaxed_by_dft": {"cubic_cell_side_angstrom": 12.172, "positions_angstrom": {"C": [[2.007, 6.755, 4.549], [11.477, 3.913, 8.279], [2.255, 2.166, 11.334], [2.836, 5.125, 0.181], [11.542, 6.443, 6.506], [9.154, 5.945, 8.839], [12.082, 6.645, 9.533], [2.235, 4.554, 9.252], [10.229, 1.731, 10.187], [3.03, 7.427, 10.46], [1.296, 1.678, 7.924], [2.168, 7.264, 7.563], [0.002, 4.15, 11.336], [1.74, 4.26, 6.247], [0.408, 11.76, 9.981]], "Si": [[4.021, 3.968, 8.591], [9.284, 8.962, 1.006], [11.268, 8.377, 9.292], [2.505, 6.982, 0.058], [6.141, 6.841, 4.312], [3.888, 7.175, 4.928], [8.665, 7.74, 9.179], [9.415, 11.018, 2.147], [10.178, 10.035, 5.829], [8.26, 1.659, 9.795], [11.493, 5.919, 11.216], [8.474, 10.365, 4.167], [3.906, 0.358, 8.838], [4.185, 2.396, 11.519], [6.43, 5.452, 1.078], [1.83, 6.488, 9.228], [8.486, 11.504, 9.419], [1.197, 5.6, 3.326], [11.722, 10.861, 2.858], [7.478, 2.006, 0.053], [1.828, 10.298, 5.205], [4.323, 1.404, 3.337], [1.833, 4.008, 11.06], [8.998, 1.047, 1.58], [3.43, 8.442, 1.69], [5.279, 2.127, 9.49], [1.789, 0.94, 9.728], [3.469, 11.968, 5.016], [1.208, 11.609, 1.245], [3.521, 3.44, 6.35], [7.999, 6.559, 5.821], [8.442, 10.809, 7.177], [7.748, 5.217, 7.741], [5.268, 5.016, 3.059], [0.969, 3.624, 4.585], [11.041, 5.722, 8.206], [0.956, 10.065, 9.3], [4.654, 4.866, 11.784], [2.392, 8.494, 3.828], [5.419, 5.767, 8.278], [10.313, 5.835, 5.163], [5.346, 10.662, 5.471], [8.199, 2.865, 7.569], [5.356, 1.266, 1.036], [8.228, 4.273, 0.25], [5.384, 11.155, 0.426], [1.129, 3.592, 7.944], [5.681, 9.228, 1.756], [10.573, 1.224, 11.995], [7.405, 2.237, 5.319], [7.222, 7.733, 0.842], [10.952, 9.254, 11.536], [1.334, 6.173, 6.204], [11.843, 0.896, 7.171], [7.31, 11.986, 5.474], [7.642, 8.566, 7.215], [11.939, 11.451, 5.234], [6.865, 8.103, 10.763], [5.262, 3.16, 4.636], [6.405, 9.19, 3.931], [3.083, 10.375, 0.38], [0.214, 7.659, 0.336], [2.433, 2.639, 2.847], [9.383, 5.14, 10.555], [10.942, 3.456, 10.034], [11.87, 11.427, 11.7], [10.8, 3.469, 4.919], [9.176, 2.623, 3.456], [4.873, 6.734, 10.313], [11.241, 8.441, 2.256], [9.964, 4.32, 1.894], [1.448, 1.784, 0.913], [2.924, 1.225, 6.892], [10.885, 0.175, 9.249], [4.712, 10.392, 9.228], [1.434, 9.043, 7.19], [11.666, 3.114, 0.675], [11.094, 6.225, 3.005], [2.96, 4.772, 2.031], [6.6, 10.452, 10.621], [5.342, 9.22, 7.324], [4.029, 7.297, 7.155], [10.504, 2.812, 7.082], [2.909, 9.338, 10.392], [11.403, 8.312, 6.841]]}}, "run_times": ["melt and quenches on learned NEPs in LAMMPS, and an anneal on PET-MAD-S 1.6, 6 runs (100 atoms): 2,186 to 3,331 s each on 4 vCPUs (AMD EPYC, Intel Xeon).", "r²SCAN+rVV10 relaxation in VASP, 6 runs (100 atoms): 402 to 841 s each on 16 vCPUs (AMD EPYC, Intel Xeon).", "r²SCAN response to a field in VASP, 3 runs (100 atoms): 1,750 to 3,249 s each on 16 vCPUs (AMD EPYC).", "r²SCAN+rVV10 force constants in VASP, 3 runs (100 atoms): 575 to 886 s each on 16 vCPUs (AMD EPYC).", "r²SCAN+rVV10 elastic constants in VASP, 6 runs (100 atoms): 841 to 1,616 s each on 16 vCPUs (AMD EPYC, Intel Xeon).", "HSE06 levels in VASP, 4 runs (100 atoms): 55 to 222 s each on 16 vCPUs (AMD EPYC, Intel Xeon).", "r²SCAN optical spectrum in VASP, 4 runs (100 atoms): 333 to 753 s each on 16 vCPUs (AMD EPYC, Intel Xeon).", "r²SCAN response to a field in VASP, with no result: 58 s on 16 vCPUs (Intel Xeon)."]}